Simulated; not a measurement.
{"subject": "Diffusion of one Ru adatom on bare β-Mo₂N(001)", "series": ["Adatoms on bare β-Mo₂N(001), in which the adatom changes", "Ru adatoms on bare faces of compounds and semiconductors, in which the substrate changes"], "substrate": "The cell has Mo₆₄N₃₂ and one adatom, in 12.01 × 12.01 Å at 90°, and is 21.9 Å high. The slab was cut from the bulk crystal, with 4 atomic layers. The lowest 2 are held at the bulk's places. The best arrangements from annealing with the learned potential PET-MAD-S were at most 0.01 eV lower in DFT. Its lattice constants are r²SCAN+rVV10's. In r²SCAN+rVV10 this slab is slightly lower with weak magnetic moments, which may be an artefact of the functional. The clean slab was relaxed in each semilocal method, also from one random shake, which found nothing lower by over 0.02 eV.", "method": {"rev-vdW-DF2": "Plane-wave PAW in the DFT code, with a cutoff of 510 eV (the middle of a smooth one), 3 × 3 k-points centred on Γ, Gaussian smearing of 0.15 eV extrapolated to zero, and a dipole correction. Sites and saddles were run without spin, unless a test of each found a lower magnetic state. Each site and saddle is converged to 0.03 eV/Å on DFT's own forces, and each saddle's DFT curvature along its path is negative or nearly zero, unless a doubt says otherwise. Forces had an SCF tolerance of 1e-6 eV an atom, which is looser than the default. Each energy had the default, and the program's search for lower electronic states. In a magnetic slab that search keeps the order of the slab's moments.", "r²SCAN+rVV10": "Converged in the same way in the same cell, with a cutoff of 510 eV. Its points began at rev-vdW-DF2's, and it had no search of its own for other sites or paths.", "RPBE": "Converged in the same way in the same cell, with a cutoff of 510 eV. Its points began at rev-vdW-DF2's, and it had no search of its own for other sites or paths.", "search": "The learned potential PET-MAD-S v1.6.0 and then PET-OMat-S v1.0.0, corrected to this case's 26 rev-vdW-DF2 points, proposed the structures. From 9 unlike places it found 3 sites and traced 5 paths between sites. Exchange with the surface's atoms isn't covered. Every energy here is DFT's, but which sites a saddle joins, and the stability of each point in other directions, rest on that corrected potential.", "left_out": "The energies have no zero-point or thermal part, and no spin–orbit coupling. The cell is neutral, and the surface has no defects but those named."}, "known_errors": ["Against 87 measured barriers on flat faces, mostly of metals, r²SCAN+rVV10's median error is 26% (0.08 eV), more often too high than too low, which misses our mark of 20%. Between cases that share an adatom or a substrate and differ by over 0.1 eV, it has the right order in 169 of 186 pairs, with a mean error of 47% of the mean difference. The measurements have errors too, and those of different laboratories sometimes differ severalfold. Only 9 of them aren't on metals (Ge(001), Si(001), TiO2(110), graphene), and there the median error is 31% (0.09 eV), or 26% in PBEsol.", "Against 26 measured adsorption energies of metal atoms, nearly all on metals, r²SCAN+rVV10's median error is 26% (0.53 eV; always guessing the measured median gives 15%), and it binds too strongly in 21. That misses our mark of 10%.", "A harder search from other starts, begun on another potential, was made for 19 random cases of this sort (4 slower ones, on the less symmetric faces above all, had not ended, and may do worse). It changed 1 of 18 barriers by over 0.03 eV (+0.12 eV), and 3 more had a value in only one of the searches. Rearranged structures are only met by chance, and it met one over 0.1 eV below the usual search's lowest in 4 of those cases. In one its lowest site was 0.1 eV (3%) lower.", "Thicker or wider slabs of this sort weren't tried with an adatom."], "meanings": "An adsorption energy is from the clean slab and the free atom, and is negative where the atom binds. A barrier for hopping is the highest saddle on the lowest route that was found from the adatom's lowest site to a copy of it, less that site's energy. A structure counts as rearranged, and not as a site, if an atom of the slab has left its place, or if the adatom lies over 2 Å below where it would touch the slab from above (by covalent radii).", "doubts": ["Some of these results are doubtful; see the notes after them."], "energies_eV": {"barrier for hopping, in the easiest direction": {"rev-vdW-DF2": 0.856, "r²SCAN+rVV10": 0.848, "RPBE": 0.831}, "adsorption energy": {"rev-vdW-DF2": -5.619, "r²SCAN+rVV10": -5.027, "RPBE": -4.504}}, "agreement_between_methods": ["The barrier for hopping spans 0.025 eV among these 3 methods, or 3% of their mean size.", "The adsorption energy spans 1.115 eV among these 3 methods, or 22% of their mean size.", "They agree on the sign of each energy that more than one of them gives."], "rates_per_second": {"about": "At 25, 100, 250 and 400 °C, for crossing one copy of that saddle from the site that its barrier counts from, by transition-state theory with no tunnelling or recrossing. Every method takes rev-vdW-DF2's prefactors, which treat the adatom alone, on a held slab, as a quantum harmonic oscillator. The prefactors haven't been checked against measurements, and an error of 0.1 eV in a barrier changes a rate 49-fold at 25 °C and 5.6-fold at 400 °C.", "hopping, in the easiest direction": {"prefactor": "1.6e12, 1.6e12, 1.6e12, 1.6e12 (from vibrations of 2.2, 2.8 and 5.5 THz at the site, and 3.2 and 6.4 THz across the saddle)", "rev-vdW-DF2": "5.5e-3, 4.5e0, 9.3e3, 6.4e5", "r²SCAN+rVV10": "7.6e-3, 5.8e0, 1.1e4, 7.4e5", "RPBE": "1.5e-2, 9.8e0, 1.6e4, 9.9e5", "fastest_over_slowest": "2.6, 2.2, 1.7, 1.5"}}, "routes_in_rev-vdW-DF2": {"barrier for hopping, in the easiest direction": "Routes of this height span the whole plane. On the corrected potential one of them has 3 moves, of 2.2, 2.2 and 0.5 Å, and advances by (3.0, 3.0) Å."}, "sites_and_saddles_in_rev-vdW-DF2": {"lowest site": {"nearest_neighbours_A": "1 Mo at 2.40, 2 Mo at 2.59, 1 Mo at 2.84", "height_over_the_clean_slab's_outermost_atom_A": 1.33, "most_displaced_atom_of_the_slab": "Mo, by 0.14 Å", "adatom's_Bader_charge_e": -0.49, "adatom's_Hirshfeld_moment_muB": 0.0, "change_in_the_work_function_eV": -0.07, "atoms_around_the_adatom_A": "Ru 0.00 0.00 0.00; Mo 1.27 1.27 -1.59; Mo -1.66 1.21 -1.58; Mo 1.21 -1.66 -1.58; Mo -1.63 -1.63 -1.65; N -0.21 2.88 -1.41; N 2.88 -0.21 -1.41; Mo -0.20 -0.20 -3.44; N -0.20 -3.24 -1.34; N -3.24 -0.20 -1.34"}, "saddle of the hop": {"energy_over_the_lowest_site_eV": 0.856, "nearest_neighbours_A": "1 Mo at 2.26, 1 N at 2.34, 1 Mo at 2.44", "height_over_the_clean_slab's_outermost_atom_A": 1.47, "most_displaced_atom_of_the_slab": "N, by 0.17 Å", "adatom's_Bader_charge_e": -0.26, "adatom's_Hirshfeld_moment_muB": 0.0, "change_in_the_work_function_eV": -0.05, "adatom's_rough_share_of_the_motion_along_the_path": 0.86, "atoms_around_the_adatom_A": "Ru 0.00 0.00 0.00; Mo 0.09 1.36 -1.80; N 1.81 -0.22 -1.46; Mo 0.05 -1.73 -1.71; N -1.37 2.88 -1.54; Mo -2.82 1.29 -1.75; Mo -2.82 -1.64 -1.83; N -1.38 -3.22 -1.48; Mo -1.38 -0.21 -3.56; Mo 3.18 1.34 -1.75; Mo 1.64 -0.14 -3.62; Mo 3.18 -1.70 -1.84; N 0.16 -1.67 -3.75"}, "other site 1": {"energy_over_the_lowest_site_eV": 0.543, "nearest_neighbours_A": "1 N at 1.96, 1 Mo at 2.23", "height_over_the_clean_slab's_outermost_atom_A": 1.4, "most_displaced_atom_of_the_slab": "N, by 0.37 Å", "adatom's_Bader_charge_e": -0.17, "adatom's_Hirshfeld_moment_muB": 0.0, "change_in_the_work_function_eV": -0.1, "atoms_around_the_adatom_A": "Ru 0.00 0.00 0.00; N -0.92 0.90 -1.47; Mo 0.98 -0.99 -1.74; Mo 0.84 2.21 -1.65; Mo -2.22 -0.85 -1.65; Mo -0.63 0.62 -3.57; Mo -2.29 2.28 -1.80; N 2.42 -2.43 -1.43"}, "other site 2": {"energy_over_the_lowest_site_eV": 0.678, "nearest_neighbours_A": "1 N at 1.93, 1 Mo at 2.27", "height_over_the_clean_slab's_outermost_atom_A": 1.48, "most_displaced_atom_of_the_slab": "N, by 0.34 Å", "adatom's_Bader_charge_e": -0.18, "adatom's_Hirshfeld_moment_muB": 0.0, "change_in_the_work_function_eV": -0.1, "atoms_around_the_adatom_A": "Ru 0.00 0.00 0.00; N -0.86 -0.83 -1.52; Mo 1.07 1.09 -1.68; Mo 0.85 -2.06 -1.82; Mo -2.09 0.87 -1.82; Mo -2.27 -2.25 -1.77; Mo -0.61 -0.59 -3.63; N 2.48 2.50 -1.50; N 0.90 0.92 -3.76"}}, "clean_surface": {"work_function_eV": {"rev-vdW-DF2": 4.14, "r²SCAN+rVV10": 3.77, "RPBE": 3.64}, "top_layer's_d_band_centre_from_the_Fermi_level_eV": {"rev-vdW-DF2": {"Mo": -0.27}}, "largest_Hirshfeld_moment_of_an_atom_muB": {"rev-vdW-DF2": 0.0, "r²SCAN+rVV10": 0.51, "RPBE": 0.0}}, "free_atom": {"moment_muB": {"rev-vdW-DF2": 4.0, "r²SCAN+rVV10": 4.0, "RPBE": 4.0}}, "notes_on_the_results": {"doubts": ["The clean slab is magnetic in r²SCAN+rVV10 (up to 0.51 μB on an atom), but not in rev-vdW-DF2 and RPBE. That magnetism may be an error of the functional, which its values then carry."]}, "run_times": ["r²SCAN+rVV10 relaxation of a clean slab (96 atoms): 3,805 s on 16 vCPUs (AMD EPYC).", "rev-vdW-DF2 relaxation of a clean slab, 2 runs (96 atoms): 217 to 707 s each on 16 vCPUs (AMD EPYC).", "search for sites and paths on the learned potential PET-MAD-S v1.6.0 (97 atoms): 171 s on 8 vCPUs (AMD EPYC).", "rev-vdW-DF2 single points that steer the search in the DFT code, 5 runs (97 atoms): 158 to 232 s each on 16 vCPUs (AMD EPYC).", "search for sites and paths on the learned potential PET-OMat-S v1.0.0, corrected to the DFT points so far, 4 runs (97 atoms): 176 to 343 s each on 8 vCPUs (AMD EPYC).", "rev-vdW-DF2 points that settle a minimum, and its search for lower states, in the DFT code, 3 runs (97 atoms): 660 to 1,060 s each on 16 vCPUs (AMD EPYC).", "rev-vdW-DF2 points that settle a saddle, and its search for lower states, in the DFT code (97 atoms): 797 s on 16 vCPUs (AMD EPYC).", "rev-vdW-DF2 single point of a clean slab, with the search for lower states, in the DFT code (96 atoms): 525 s on 16 vCPUs (AMD EPYC).", "rev-vdW-DF2 states of a free atom in the DFT code (1 atoms): 30 s on 8 vCPUs (AMD EPYC).", "rev-vdW-DF2 single points for the adatom's vibrations in the DFT code, 2 runs (97 atoms): 247 to 361 s each on 16 vCPUs (AMD EPYC).", "r²SCAN+rVV10 single point of a clean slab, with the search for lower states, in the DFT code (96 atoms): 1,159 s on 16 vCPUs (AMD EPYC).", "r²SCAN+rVV10 states of a free atom in the DFT code (1 atoms): 43 s on 8 vCPUs (AMD EPYC).", "r²SCAN+rVV10 points that settle a minimum, and its search for lower states, in the DFT code (97 atoms): 1,626 s on 32 vCPUs (AMD EPYC).", "r²SCAN+rVV10 points that settle a saddle, and its search for lower states, in the DFT code (97 atoms): 1,204 s on 32 vCPUs (AMD EPYC).", "RPBE relaxation of a clean slab, 2 runs (96 atoms): 234 to 774 s each on 16 vCPUs (AMD EPYC).", "RPBE single point of a clean slab, with the search for lower states, in the DFT code (96 atoms): 645 s on 16 vCPUs (AMD EPYC).", "RPBE states of a free atom in the DFT code (1 atoms): 18 s on 8 vCPUs (AMD EPYC).", "RPBE points that settle a minimum, and its search for lower states, in the DFT code (97 atoms): 972 s on 16 vCPUs (AMD EPYC).", "RPBE points that settle a saddle, and its search for lower states, in the DFT code (97 atoms): 992 s on 16 vCPUs (AMD EPYC)."]}